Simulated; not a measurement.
{"formula": "Ag2NiBr6", "space_group": "P2_1/c", "property": "plasma frequency and Fermi velocity", "method": {"name": "r²SCAN+U+rVV10 (U = 2.4 eV on Ni)", "program": "The DFT code and BoltzTraP2 26.3.1", "known_error": "In our tests on 28 metals, its plasma frequencies missed the measured ones by 13% in the median and were mostly too high, most of all in the magnets Fe and FeSn, at 1.7 and 2.6 times the measured."}, "notes": ["BoltzTraP2 interpolated the bands from 604 irreducible k-points. The sums over the Fermi surface are at 300 K, without spin–orbit coupling. The plasma frequency is Drude's, unscreened. All electrons are taken to have one mean free path λ, which isn't calculated. Correlations that make electrons heavier are left out.", "These figures depend on the U, and this method can leave a real Mott insulator metallic.", "These are the figures of the magnetic order that is given, and can change much with that order.", "The remaining notes are on the crystal's structure and ground state.", "r²SCAN+U+rVV10 can choose the wrong magnetic order, or give one to a crystal that really has none."], "caution": "The crystal's structure or ground state is in some doubt; see the notes after the results.", "values": {"plasma_frequency_eV": 1.11, "rms_fermi_velocity_1e5_m_per_s": 1.88, "resistivity_times_mean_free_path_1e-16_ohm_m2": 81.8, "lowest_plasma_frequency_eV": 0.55, "highest_plasma_frequency_eV": 1.5, "resistivity_times_mean_free_path_along_best_axis_1e-16_ohm_m2": 48.5, "resistivity_times_mean_free_path_along_worst_axis_1e-16_ohm_m2": 256}, "structure": {"cell": {"a": 6.555, "b": 6.197, "c": 12.795, "beta": 115.51}, "sites": [["Ag", "4e", 0.3288, -0.0099, 0.8289], ["Ni", "2a", 0, 0, 0], ["Br", "4e", 0.023, 0.743, 0.35], ["Br", "4e", 0.2912, 0.2409, 0.9868], ["Br", "4e", 0.3401, 0.7277, 0.6671]], "relaxed_in": "r²SCAN+U+rVV10 (U = 2.4 eV on Ni)", "starting_structure": "a calculated one from the Alexandria database"}, "ground_state": {"method": "r²SCAN+U+rVV10", "program": "dft", "energy_above_hull_meV_per_atom": 46, "magnetic_order": "antiferromagnetic"}, "notes_on_the_results": {"notes": ["The plasma frequency is 1.50 eV at 21° from [10−1], 1.05 along b and 0.55 at 18° from [101], with a root mean square of 1.11. On their own k-mesh, these sums have 0.35 states per eV and atom at the Fermi level.", "The resistivity times λ is 48.5 × 10⁻¹⁶ Ω m² at 20° from a, 82.2 along b and 256 at 15° from [101], with a harmonic mean of 81.8.", "The remaining notes are on the crystal's structure and ground state.", "The crystal comes out as a metal with its U, which suits insulators: a U favours moments, and an order of charges or orbitals that would open a gap can be missed."]}, "run_times": {"this_property": ["r²SCAN+U+rVV10 single point with band energies, 6 runs (18 atoms, 224 k-points, spin-polarised): from 2.1 min (bands at 76 k-points) to 4.1 min (bands at 320 k-points) on 16 vCPUs (Intel Xeon), summing to 19 min.", "BoltzTraP2, band interpolation and Boltzmann transport, 3 runs (18 atoms, 14 bands): from 2 s (76 irreducible k-points) to 5 s (604 irreducible k-points) on 4 vCPUs (AMD EPYC), summing to 10 s.", "Together these used 5.0 vCPU-hours."]}}